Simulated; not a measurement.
{"material": "In₀.₁₂₅Ga₀.₈₇₅N/In₀.₁₈₇₅Al₀.₈₁₂₅N on GaN(0001)", "family": "junctions of wurtzite nitrides and oxides", "design": {"substrate": "GaN", "face": "0001", "first": "In0.125Ga0.875N", "second": "In0.1875Al0.8125N"}, "junction": "In₀.₁₂₅Ga₀.₈₇₅N/In₀.₁₈₇₅Al₀.₈₁₂₅N on GaN(0001)", "substrate": "GaN", "face": "0001", "method": "VASP 6.6.1, with our DFT code for larger cells. Each layer is strained to the substrate's lattice and relaxed in r²SCAN+rVV10. Its band edges are HSE06's, plus the shift that spin–orbit coupling gives the valence edge in r²SCAN. In the first layer, the runs without and with the coupling were repeated with a tighter solver, and the shift is from those. A superlattice of the two, relaxed in r²SCAN, lines them up. An alloy's conduction edge is the centre of its lowest unfolded valley. For both layers, our DFT code then relaxed the small cell and several random ones of 256 atoms in r²SCAN+rVV10, under the same strain, and calculated their levels in HSE06. The random cells' mean edges take the place of the small cell's. They are lined up with that cell by the mean potential at their atoms. The two programs' energies are matched at the small cell's highest filled and lowest empty levels, and our DFT code's unfolded weights are scaled to match VASP's in the small cell. The superlattice, the spin–orbit shift and the structures that are shown are the small cell's.", "check_against_measurements": {"summary": "Against ten measured wurtzite junctions, all with GaN or ZnO as one side, changes in the barrier for holes were worse than predicting none. That comes from ScAlN on GaN, which missed a second-hand value (Jin et al., 2020, as quoted by Lonergan et al., 2026) by 0.79 eV. Our DFT code gives the same barrier within 0.01, and the cause is unchecked. Scandium was left out of these rules after that was seen. The other nine missed by 0.07 on average, where their measured barriers average only 0.11 and none is over 0.25, so they miss the bar too. Of four barriers for electrons, two came out at about half the measured value, and one at over twice it. Larger barriers are unchecked, and the gaps weren't scored.", "properties": {"barrier for electrons": {"bar": "missed, with only four measured junctions against the six needed, which were 0.18 eV off on barriers that average 0.33", "least_change_taken_as_resolved": "0.35 eV"}, "barrier for holes": {"bar": "missed, with an error in a change of 0.25 eV, or 0.09 without one junction with scandium, where predicting no change has 0.17 and the bar is half of that", "least_change_taken_as_resolved": "0.35 eV"}}, "failed": {"barrier for holes, counting one junction with scandium, which was then left out of the family": "an error in a change of 0.25 eV, against a bar of 0.09 and 0.17 for predicting no change"}}, "limits": "The atoms are at rest and the interfaces abrupt. Each layer is taken as coherent and uniform, whether or not it could be grown so. This method's gaps are mostly too small, by up to about 0.3 eV in cubic III–V compounds, 0.5 in cubic II–VI ones and 0.9 in ZnO, so it can close a narrow gap that is really open. On this polar face the layers' polarisation gives them fields. The barriers are the steps at the interfaces, without those. In the second layer, the small cell lines indium up in a chain, which tends to lift and split its top valence levels. That is why the edges are from larger cells. The splitting and the structures that are shown, the superlattice's too, have the chain, and aren't the random alloy's. The random cells' standard errors are only from the scatter between them, and their edges aren't known to have converged with their size. In the second layer, the highest level of some random cells is a tail state with little of Γ's weight, and their band itself lies lower. The line-up is the mean over two cuts of the alloy's cell, of which the first is shown. The check against measurements was made without the larger cells or the tighter solver, so it doesn't test those steps.", "definition": "A barrier is the step in energy that a carrier meets in passing from the first layer into the second, as the mean of the superlattice's two interfaces. For electrons it is the second layer's conduction edge less the first's, and for holes the first layer's valence edge less the second's.", "barriers_eV": {"HSE06": {"electrons": 0.654, "holes": 0.49}, "HSE06 with spin–orbit coupling": {"electrons": 0.654, "holes": 0.493}}, "alignment_as_calculated": "of type I, with both carriers in the first layer", "fields_along_0001_in_the_superlattices_layers_MV_per_cm": [-2.5, 4.2], "first_layer": {"material": "In0.125Ga0.875N", "cell": "one special quasirandom structure of 32 atoms, and 6 random cells of 256 for its edges", "unstrained_a_by_Vegards_law_A": 3.227, "mean_strain_in_plane_percent": -1.39, "strain_along_growth_axis_percent": 0.8, "mean_tensile_stress_in_plane_GPa": -6.1, "mean_bond_lengths_A": {"Ga–N": 1.944, "In–N": 2.089}, "band_gap_eV": {"HSE06": 2.761, "HSE06 with spin–orbit coupling": 2.761}, "standard_errors_of_the_random_cells_mean_eV": {"valence_edge": 0.005, "conduction_edge": 0.002, "gap": 0.007}, "small_cells_HSE06_valleys_above_its_own_conduction_edge_eV": {"Γ": [0.0], "U": [2.35, 2.32, 2.35], "K": [3.23], "M": [3.54, 3.53, 3.54]}, "small_cells_r2SCAN_splitting_of_top_two_valence_bands_by_strain_and_its_low_symmetry_eV": 0.017, "small_cells_own_highest_level_above_the_valence_edge_eV": 0.028, "structure_before_relaxing": {"cell_A": [[6.364, 0.0, 0.0], [-3.182, 5.511, 0.0], [0.0, 0.0, 10.585]], "symbols": ["In", "N", "Ga", "N", "Ga", "N", "Ga", "N", "Ga", "N", "In", "N", "Ga", "N", "Ga", "N", "Ga", "N", "Ga", "N", "Ga", "N", "Ga", "N", "Ga", "N", "Ga", "N", "Ga", "N", "Ga", "N"], "positions_A": [[0.0, 1.837, 1.323], [0.0, 1.837, 3.308], [1.591, 0.919, 3.969], [1.591, 0.919, 0.662], [0.0, 1.837, 6.616], [0.0, 1.837, 8.6], [1.591, 0.919, 9.262], [1.591, 0.919, 5.954], [-1.591, 4.593, 1.323], [-1.591, 4.593, 3.308], [0.0, 3.674, 3.969], [0.0, 3.674, 0.662], [-1.591, 4.593, 6.616], [-1.591, 4.593, 8.6], [0.0, 3.674, 9.262], [0.0, 3.674, 5.954], [3.182, 1.837, 1.323], [3.182, 1.837, 3.308], [4.773, 0.919, 3.969], [4.773, 0.919, 0.662], [3.182, 1.837, 6.616], [3.182, 1.837, 8.6], [4.773, 0.919, 9.262], [4.773, 0.919, 5.954], [1.591, 4.593, 1.323], [1.591, 4.593, 3.308], [3.182, 3.674, 3.969], [3.182, 3.674, 0.662], [1.591, 4.593, 6.616], [1.591, 4.593, 8.6], [3.182, 3.674, 9.262], [3.182, 3.674, 5.954]]}, "structure_after_relaxing": {"cell_A": [[6.364, 0.0, 0.0], [-3.182, 5.511, 0.0], [0.0, 0.0, 10.58]], "symbols": ["In", "N", "Ga", "N", "Ga", "N", "Ga", "N", "Ga", "N", "In", "N", "Ga", "N", "Ga", "N", "Ga", "N", "Ga", "N", "Ga", "N", "Ga", "N", "Ga", "N", "Ga", "N", "Ga", "N", "Ga", "N"], "positions_A": [[-0.0, 1.828, 1.326], [-0.0, 1.738, 3.425], [1.599, 0.904, 4.005], [1.693, 0.876, 0.579], [0.0, 1.809, 6.657], [0.0, 1.827, 8.619], [1.611, 0.916, 9.232], [1.597, 0.903, 5.971], [-1.595, 4.608, 1.275], [-1.681, 4.654, 3.225], [0.0, 3.714, 4.041], [0.0, 3.783, 0.592], [-1.615, 4.591, 6.662], [-1.61, 4.591, 8.602], [-0.0, 3.689, 9.224], [-0.0, 3.672, 6.148], [3.182, 1.829, 1.317], [3.182, 1.833, 3.306], [4.765, 0.904, 4.005], [4.671, 0.876, 0.579], [3.182, 1.84, 6.606], [3.182, 1.848, 8.557], [4.753, 0.916, 9.232], [4.767, 0.903, 5.971], [1.595, 4.608, 1.275], [1.681, 4.654, 3.225], [3.182, 3.686, 3.942], [3.182, 3.664, 0.644], [1.615, 4.591, 6.662], [1.61, 4.591, 8.602], [3.182, 3.664, 9.265], [3.182, 3.675, 5.924]]}}, "second_layer": {"material": "In0.1875Al0.8125N", "cell": "one special quasirandom structure of 32 atoms, and 12 random cells of 256 for its edges", "unstrained_a_by_Vegards_law_A": 3.184, "mean_strain_in_plane_percent": -0.06, "strain_along_growth_axis_percent": 0.4, "mean_tensile_stress_in_plane_GPa": 0.3, "mean_bond_lengths_A": {"Al–N": 1.908, "In–N": 2.101}, "band_gap_eV": {"HSE06": 3.904, "HSE06 with spin–orbit coupling": 3.908}, "standard_errors_of_the_random_cells_mean_eV": {"valence_edge": 0.02, "conduction_edge": 0.005, "gap": 0.024}, "small_cells_HSE06_valleys_above_its_own_conduction_edge_eV": {"Γ": [0.0], "U": [1.66, 1.71, 1.66], "K": [2.11], "M": [2.46, 2.54, 2.46]}, "small_cells_r2SCAN_splitting_of_top_two_valence_bands_by_strain_and_its_low_symmetry_eV": 0.318, "small_cells_own_highest_level_above_the_valence_edge_eV": 0.244, "structure_before_relaxing": {"cell_A": [[6.364, 0.0, 0.0], [-3.182, 5.511, 0.0], [0.0, 0.0, 10.224]], "symbols": ["In", "N", "Al", "N", "Al", "N", "Al", "N", "Al", "N", "Al", "N", "Al", "N", "Al", "N", "In", "N", "Al", "N", "Al", "N", "Al", "N", "Al", "N", "In", "N", "Al", "N", "Al", "N"], "positions_A": [[0.0, 1.837, 1.278], [0.0, 1.837, 3.195], [1.591, 0.919, 3.834], [1.591, 0.919, 0.639], [0.0, 1.837, 6.39], [0.0, 1.837, 8.307], [1.591, 0.919, 8.946], [1.591, 0.919, 5.751], [-1.591, 4.593, 1.278], [-1.591, 4.593, 3.195], [0.0, 3.674, 3.834], [0.0, 3.674, 0.639], [-1.591, 4.593, 6.39], [-1.591, 4.593, 8.307], [0.0, 3.674, 8.946], [0.0, 3.674, 5.751], [3.182, 1.837, 1.278], [3.182, 1.837, 3.195], [4.773, 0.919, 3.834], [4.773, 0.919, 0.639], [3.182, 1.837, 6.39], [3.182, 1.837, 8.307], [4.773, 0.919, 8.946], [4.773, 0.919, 5.751], [1.591, 4.593, 1.278], [1.591, 4.593, 3.195], [3.182, 3.674, 3.834], [3.182, 3.674, 0.639], [1.591, 4.593, 6.39], [1.591, 4.593, 8.307], [3.182, 3.674, 8.946], [3.182, 3.674, 5.751]]}, "structure_after_relaxing": {"cell_A": [[6.364, 0.0, 0.0], [-3.182, 5.511, 0.0], [0.0, 0.0, 10.261]], "symbols": ["In", "N", "Al", "N", "Al", "N", "Al", "N", "Al", "N", "Al", "N", "Al", "N", "Al", "N", "In", "N", "Al", "N", "Al", "N", "Al", "N", "Al", "N", "In", "N", "Al", "N", "Al", "N"], "positions_A": [[-0.0, 1.834, 1.306], [-0.0, 1.836, 3.461], [1.603, 0.891, 3.937], [1.574, 0.777, 0.466], [-0.0, 1.843, 6.389], [-0.0, 1.852, 8.305], [1.583, 0.904, 8.876], [1.594, 0.895, 5.847], [-1.572, 4.61, 1.198], [-1.461, 4.681, 3.131], [0.0, 3.717, 3.866], [0.0, 3.8, 0.558], [-1.576, 4.587, 6.458], [-1.58, 4.581, 8.331], [0.0, 3.685, 8.922], [-0.0, 3.694, 5.791], [3.182, 1.816, 1.251], [3.182, 1.692, 3.383], [4.761, 0.891, 3.937], [4.79, 0.777, 0.466], [3.182, 1.82, 6.452], [3.182, 1.837, 8.354], [4.781, 0.904, 8.876], [4.77, 0.895, 5.847], [1.572, 4.61, 1.198], [1.461, 4.681, 3.131], [3.182, 3.719, 3.877], [3.182, 3.816, 0.589], [1.576, 4.587, 6.458], [1.58, 4.581, 8.331], [3.182, 3.694, 8.915], [3.182, 3.674, 6.004]]}}, "superlattice_before_relaxing": {"cell_A": [[6.364, 0.0, 0.0], [-3.182, 5.511, 0.0], [0.0, 0.0, 31.261]], "symbols": ["In", "N", "Ga", "N", "Ga", "N", "Ga", "N", "Ga", "N", "In", "N", "Ga", "N", "Ga", "N", "Ga", "N", "Ga", "N", "Ga", "N", "Ga", "N", "Ga", "N", "Ga", "N", "Ga", "N", "Ga", "N", "In", "N", "Ga", "N", "Ga", "N", "In", "N", "Ga", "N", "Ga", "N", "Ga", "N", "Ga", "N", "In", "N", "Al", "N", "Al", "N", "Al", "N", "Al", "N", "Al", "N", "Al", "N", "Al", "N", "In", "N", "Al", "N", "Al", "N", "Al", "N", "Al", "N", "In", "N", "Al", "N", "Al", "N", "In", "N", "Al", "N", "Al", "N", "Al", "N", "In", "N", "Al", "N", "Al", "N", "In", "N"], "positions_A": [[0.0, 1.828, 1.326], [0.0, 1.738, 3.425], [1.599, 0.904, 4.005], [1.693, 0.876, 0.579], [0.0, 1.809, 6.657], [0.0, 1.827, 8.619], [1.611, 0.916, 9.232], [1.597, 0.903, 5.971], [-1.595, 4.608, 1.275], [-1.681, 4.654, 3.225], [0.0, 3.714, 4.041], [0.0, 3.783, 0.592], [-1.615, 4.591, 6.662], [-1.61, 4.591, 8.602], [-0.0, 3.689, 9.224], [0.0, 3.672, 6.148], [3.182, 1.829, 1.317], [3.182, 1.833, 3.306], [4.765, 0.904, 4.005], [4.671, 0.876, 0.579], [3.182, 1.84, 6.606], [3.182, 1.848, 8.557], [4.753, 0.916, 9.232], [4.767, 0.903, 5.971], [1.595, 4.608, 1.275], [1.681, 4.654, 3.225], [3.182, 3.686, 3.942], [3.182, 3.664, 0.644], [1.615, 4.591, 6.662], [1.61, 4.591, 8.602], [3.182, 3.664, 9.265], [3.182, 3.675, 5.924], [0.0, 1.828, 11.906], [0.0, 1.738, 14.004], [1.599, 0.904, 14.584], [1.693, 0.876, 11.159], [-1.595, 4.608, 11.855], [-1.681, 4.654, 13.805], [0.0, 3.714, 14.621], [0.0, 3.783, 11.172], [3.182, 1.829, 11.897], [3.182, 1.833, 13.885], [4.765, 0.904, 14.584], [4.671, 0.876, 11.159], [1.595, 4.608, 11.855], [1.681, 4.654, 13.805], [3.182, 3.686, 14.522], [3.182, 3.664, 11.223], [-0.0, 1.834, 17.175], [-0.0, 1.836, 19.331], [1.603, 0.891, 19.806], [1.574, 0.777, 16.336], [0.0, 1.843, 22.258], [-0.0, 1.852, 24.174], [1.583, 0.904, 24.746], [1.594, 0.895, 21.716], [-1.572, 4.61, 17.067], [-1.461, 4.681, 19.0], [-0.0, 3.717, 19.736], [0.0, 3.8, 16.427], [-1.576, 4.587, 22.327], [-1.58, 4.581, 24.201], [0.0, 3.685, 24.791], [0.0, 3.694, 21.661], [3.182, 1.816, 17.121], [3.182, 1.692, 19.252], [4.761, 0.891, 19.806], [4.79, 0.777, 16.336], [3.182, 1.82, 22.321], [3.182, 1.837, 24.223], [4.781, 0.904, 24.746], [4.77, 0.895, 21.716], [1.572, 4.61, 17.067], [1.461, 4.681, 19.0], [3.182, 3.719, 19.747], [3.182, 3.816, 16.458], [1.576, 4.587, 22.327], [1.58, 4.581, 24.201], [3.182, 3.694, 24.785], [3.182, 3.674, 21.874], [-0.0, 1.834, 27.436], [-0.0, 1.836, 29.592], [1.603, 0.891, 30.067], [1.574, 0.777, 26.597], [-1.572, 4.61, 27.328], [-1.461, 4.681, 29.261], [-0.0, 3.717, 29.996], [0.0, 3.8, 26.688], [3.182, 1.816, 27.381], [3.182, 1.692, 29.513], [4.761, 0.891, 30.067], [4.79, 0.777, 26.597], [1.572, 4.61, 27.328], [1.461, 4.681, 29.261], [3.182, 3.719, 30.007], [3.182, 3.816, 26.719]]}, "superlattice_after_relaxing": {"cell_A": [[6.364, 0.0, 0.0], [-3.182, 5.511, 0.0], [0.0, 0.0, 31.261]], "symbols": ["In", "N", "Ga", "N", "Ga", "N", "Ga", "N", "Ga", "N", "In", "N", "Ga", "N", "Ga", "N", "Ga", "N", "Ga", "N", "Ga", "N", "Ga", "N", "Ga", "N", "Ga", "N", "Ga", "N", "Ga", "N", "In", "N", "Ga", "N", "Ga", "N", "In", "N", "Ga", "N", "Ga", "N", "Ga", "N", "Ga", "N", "In", "N", "Al", "N", "Al", "N", "Al", "N", "Al", "N", "Al", "N", "Al", "N", "Al", "N", "In", "N", "Al", "N", "Al", "N", "Al", "N", "Al", "N", "In", "N", "Al", "N", "Al", "N", "In", "N", "Al", "N", "Al", "N", "Al", "N", "In", "N", "Al", "N", "Al", "N", "In", "N"], "positions_A": [[-0.0, 1.838, 1.303], [-0.0, 1.728, 3.414], [1.594, 0.904, 4.024], [1.689, 0.844, 0.601], [-0.0, 1.805, 6.662], [-0.0, 1.824, 8.614], [1.614, 0.915, 9.204], [1.592, 0.905, 5.982], [-1.578, 4.607, 1.36], [-1.67, 4.648, 3.291], [-0.0, 3.688, 4.072], [-0.0, 3.806, 0.584], [-1.618, 4.59, 6.651], [-1.612, 4.593, 8.585], [0.0, 3.691, 9.182], [-0.0, 3.667, 6.17], [3.182, 1.787, 1.361], [3.182, 1.815, 3.345], [4.77, 0.904, 4.024], [4.675, 0.844, 0.601], [3.182, 1.838, 6.598], [3.182, 1.846, 8.542], [4.75, 0.915, 9.204], [4.772, 0.905, 5.982], [1.578, 4.607, 1.36], [1.669, 4.648, 3.291], [3.182, 3.674, 3.953], [3.182, 3.657, 0.851], [1.618, 4.59, 6.651], [1.612, 4.593, 8.585], [3.182, 3.662, 9.227], [3.182, 3.67, 5.931], [0.0, 1.837, 11.84], [0.0, 1.755, 13.939], [1.597, 0.889, 14.464], [1.696, 0.877, 11.128], [-1.598, 4.6, 11.789], [-1.684, 4.637, 13.724], [0.0, 3.73, 14.554], [0.0, 3.787, 11.121], [3.182, 1.839, 11.849], [3.182, 1.853, 13.839], [4.768, 0.889, 14.464], [4.668, 0.877, 11.128], [1.598, 4.6, 11.789], [1.684, 4.636, 13.724], [3.182, 3.711, 14.481], [3.182, 3.661, 11.173], [0.0, 1.766, 17.217], [0.0, 1.837, 19.364], [1.6, 0.904, 19.852], [1.6, 0.736, 16.376], [0.0, 1.856, 22.278], [0.0, 1.864, 24.173], [1.581, 0.913, 24.741], [1.595, 0.909, 21.741], [-1.583, 4.6, 17.17], [-1.476, 4.694, 19.068], [0.0, 3.723, 19.764], [0.0, 3.779, 16.666], [-1.573, 4.597, 22.343], [-1.576, 4.592, 24.198], [-0.0, 3.696, 24.79], [0.0, 3.703, 21.674], [3.182, 1.813, 17.16], [3.182, 1.694, 19.281], [4.764, 0.904, 19.852], [4.765, 0.736, 16.376], [3.182, 1.828, 22.348], [3.182, 1.847, 24.228], [4.783, 0.913, 24.741], [4.769, 0.909, 21.741], [1.583, 4.6, 17.17], [1.476, 4.694, 19.068], [3.182, 3.713, 19.805], [3.182, 3.816, 16.504], [1.573, 4.597, 22.343], [1.576, 4.592, 24.198], [3.182, 3.709, 24.774], [3.182, 3.683, 21.907], [0.0, 1.844, 27.418], [-0.0, 1.843, 29.565], [1.622, 0.888, 29.991], [1.569, 0.785, 26.577], [-1.576, 4.617, 27.299], [-1.471, 4.676, 29.21], [-0.0, 3.74, 29.944], [-0.0, 3.809, 26.667], [3.182, 1.834, 27.327], [3.182, 1.709, 29.433], [4.742, 0.888, 29.991], [4.795, 0.785, 26.577], [1.576, 4.617, 27.299], [1.471, 4.676, 29.21], [3.182, 3.717, 29.992], [3.182, 3.833, 26.681]]}, "run_times": ["r²SCAN+rVV10 relaxation of the 32-atom cell in our DFT code, 2 runs (32 atoms): 11 to 21 s each on 16 vCPUs (AMD EPYC).", "HSE06 levels of the 32-atom cell in our DFT code, 2 runs (32 atoms): 21 to 35 s each on 16 vCPUs (AMD EPYC).", "r²SCAN+rVV10 relaxation of a random cell of 256 atoms in our DFT code, 18 runs (256 atoms): 112 to 418 s each on 32 vCPUs (AMD EPYC, Intel Xeon).", "HSE06 levels of a random cell of 256 atoms in our DFT code, 18 runs (256 atoms): 11 to 21 s each on one H200."]}